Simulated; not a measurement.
{"formula": "BiAlO4", "space_group": "Cmmm", "property": "band gap", "method": {"name": "HSE06, without phonons or spin–orbit coupling, but for the values that name the coupling", "program": "dft", "known_error": "In our tests on 150 semiconductors to which it gave 1 to 4 eV, HSE06 missed the measured gap by 0.3 eV on average, and was up to about 1 eV too narrow in ionic ones."}, "notes": ["The change that spin–orbit coupling makes to the gap is from HSE06 made self-consistent with it.", "In our tests on 16 gaps under 4 eV, HSE06 with the coupling was 0.2 eV narrower than measured on average, and it can be 1 eV narrower in an ionic crystal."], "structure": {"cell": {"a": 6.465, "b": 6.555, "c": 3.16}, "sites": [["Bi", "2a", 0, 0, 0], ["Al", "2c", 0.5, 0, 0.5], ["O", "4g", 0.3194, 0, 0], ["O", "4j", 0, 0.2118, 0.5]], "relaxed_in": "r²SCAN", "starting_structure": "a calculated one from the Alexandria database"}, "values": {"band_gap_eV": 1.46, "gap_type": "direct", "valence_top_at": "Γ", "conduction_bottom_at": "Γ", "least_direct_gap_eV": 1.46, "band_gap_with_spin_orbit_eV": 1.52, "least_direct_gap_with_spin_orbit_eV": 1.52}, "ground_state": {"method": "r²SCAN", "program": "dft", "energy_above_hull_meV_per_atom": 104, "band_gap_eV": 0.44, "band_gap_with_spin_orbit_eV": 0.49, "magnetic_order": "none"}, "notes_on_the_results": {"notes": ["The coupling changes the ground state's gap by at most a third, and on average narrows its direct gaps by under a third of the least one, so the bands are taken not to be inverted by it."]}, "run_times": {"this_property": ["HSE06 single point with band energies (6 atoms, 216 k-points, bands at 2 k-points): 10 s on 16 vCPUs (AMD EPYC).", "HSE06+SOC single point (6 atoms, 216 k-points): 20 s on 16 vCPUs (AMD EPYC).", "Together these used 8.0 vCPU-minutes."]}}